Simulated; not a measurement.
{"formula": "BiTeI", "space_group": "P3m1", "property": "relaxed structure and ground state", "method": {"name": "SCAN", "program": "VASP 6.6.1", "in_general": "The crystal is relaxed with density functional theory in VASP, a plane-wave PAW code, using SCAN, a meta-GGA functional, with spin. DFT starts from a learned potential's guess (PET-MAD or PET-OMat) where that lies near the starting structure, and from the starting structure too where the guess goes far. A few collinear magnetic orders are tried wherever a moment survives, and the relaxation keeps the starting symmetry unless such an order lowers it. All this is at 0 K, for perfectly ordered crystals, without zero-point energy, spin–orbit coupling, a Hubbard U or long-range dispersion forces. VASP gives the energies, forces and stresses, and our own optimiser moves the atoms and the cell, with the stress corrected for the finite cutoff.", "caveats": ["Spin–orbit coupling, which is left out, may narrow or close this gap. In our tests on 266 insulators with bismuth, pooled over methods from PBE and r²SCAN to hybrids and G₀W₀, it took 0.45 eV off the gap in the median, and up to 1.7.", "It is sometimes given in P3, a subgroup of this structure's P3m1."]}, "values": {"volume_Å3_per_atom": 39.53, "density_g_per_cm3": 6.49, "formation_energy_eV_per_atom": -0.304, "band_gap_eV": 1.33, "least_direct_gap_eV": 1.4, "magnetic_order": "none"}, "structure": {"cell": {"a": 4.377, "c": 7.149}, "sites": [["Bi", "1a", 0, 0, 0], ["Te", "1b", "1/3", "2/3", 0.2367], ["I", "1c", "2/3", "1/3", 0.7053]], "relaxed_in": "SCAN", "starting_structure": "a calculated one from the Materials Project", "before_relaxation": {"space_group": "P3m1", "cell": {"a": 4.396, "c": 7.223}, "sites": [["Bi", "1a", 0, 0, 0], ["Te", "1b", "1/3", "2/3", 0.2345], ["I", "1c", "2/3", "1/3", 0.7102]]}}, "notes_on_the_results": {"notes": ["Relaxed BiTeI: space group P3m1, 3 atoms in the primitive cell, 39.53 Å³ per atom, 6.49 g/cm³", "Neighbours: Bi has 3 Te at 3.04 Å and 3 I at 3.29 Å [BiTe₃I₃ octahedron, angles 83 to 92°]. Te has 3 Bi at 3.04 Å. I has 3 Bi at 3.29 Å.", "The strongest bonds, judged by their lengths, form layers, and the shortest contact between those is Te–I at 4.20 Å.", "Formation energy: −0.304 eV per atom, from rhombohedral Bi (space group R-3m), trigonal Te (space group P3_121) and solid I₂ (space group Cmce).", "Magnetism: no moments survive from a start with parallel spins.", "Band gap (SCAN): 1.33 eV, indirect, from a point near k = (0.04, 0.04, 0.5) to A. At their nearest, the two edges' k-points lie 0.11 Å⁻¹ apart. The least direct gap is 1.40 eV, at A. Spin–orbit coupling, which is left out, may narrow or close this gap. In our tests on 266 insulators with bismuth, pooled over methods from PBE and r²SCAN to hybrids and G₀W₀, it took 0.45 eV off the gap in the median, and up to 1.7. Here k is in the reciprocal axes of the conventional cell."]}, "run_times": {"this_calculation": ["VASP, SCAN single point (3 atoms, 75 k-points, spin-polarised, light settings): 54 s on 4 vCPUs (AMD EPYC).", "The learned potential PET-OMat, finite-difference Hessian to precondition DFT's relaxation, 2 runs (3 atoms): 8 to 13 s each on 4 vCPUs.", "VASP, SCAN relaxation, 2 runs (3 atoms, 3 steps): 67 s (75 k-points) and 1.7 min (240 k-points) on 4 vCPUs (Intel Xeon).", "VASP, SCAN single point with band energies (3 atoms, 108 k-points, bands at 114 k-points): 4.0 min on 4 vCPUs (AMD EPYC).", "Together these used 32 vCPU-minutes."]}}